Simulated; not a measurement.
{"formula": "Rb2U3IrO12", "space_group": "R-3m", "property": "refractive index and optical absorption", "method": {"name": "r²SCAN by independent particles, moved to HSE06's gap, without excitons, local fields, phonons or spin–orbit coupling", "program": "dft", "known_error": "We have no test on magnets, and in our tests on 54 other crystals with direct gaps over 1.2 eV, it missed the refractive index measured below the gap by 3% on average."}, "notes": ["Spin–orbit coupling, which is left out, may change the gap and this spectrum.", "The onsets share the error of HSE06's gap. In our one test on a magnet of a 4d or 5d metal HSE06's gap was about 2 eV wider than the measured one, and in 44 magnetic insulators of 3d metals it missed by 0.7 eV on average.", "The remaining notes are on the crystal's structure and ground state.", "The magnetic orders were compared without spin–orbit coupling, which is strong on Ir, and can change which is lowest.", "r²SCAN can choose the wrong magnetic order, or give one to a crystal that really has none."], "caution": "Some of these results are doubtful; see the notes after them.", "structure": {"cell": {"a": 7.869, "c": 17.985}, "sites": [["Rb", "6c", 0, 0, 0.3675], ["U", "9d", 0.5, 0, 0.5], ["Ir", "3a", 0, 0, 0], ["O", "18h", 0.1199, 0.8801, 0.9393], ["O", "18h", 0.1272, 0.8728, 0.1949]], "relaxed_in": "r²SCAN", "starting_structure": "a calculated one from the Alexandria database"}, "values": {"refractive_index_at_long_wavelengths": 2.25, "electronic_permittivity": 5.07, "refractive_index_at_589_nm": 2.45, "refractive_index_at_589_nm_by_polarisation": {"across c": 2.45, "along c": 2.46}, "birefringence_at_long_wavelengths": 0.204, "birefringence_at_589_nm": 0.304, "abbe_number": null, "onset_of_direct_absorption_at_1_per_μm_eV": 1.53, "onset_above_band_gap_eV": 0.15, "onset_of_direct_absorption_at_10_per_μm_eV": 2.23, "direct_absorption_at_589_nm_per_μm": 0.43, "efficiency_of_an_ideal_solar_cell_0.5_μm_thick_by_direct_absorption_percent": 25.3}, "ground_state": {"method": "r²SCAN", "program": "dft", "energy_above_hull_meV_per_atom": 69, "magnetic_order": "antiferromagnetic"}, "notes_on_the_results": {"notes": ["Every transition is moved up by 1.19 eV, which makes the least direct gap 1.48 eV, as in HSE06. The band gap in HSE06 is 1.37 eV, and without phonons nothing is absorbed between the two.", "The transition across r²SCAN's least direct gap is forbidden or nearly so: its Kane energy 2|p|²/m is under 0.01 eV. The first transition at that point whose mean Kane energy is 1 eV or more lies 2.98 eV higher.", "The polarisations' onsets lie close together: their spread, from where one reaches 1 per μm to where all do, is 0.07 eV.", "Up to 8 eV, the mean ε₂, smoothed by 0.1 eV, has peaks of 1.3 at 1.6 eV, 1.4 at 2.3 eV, 3.6 at 3.3 eV and 4.6 at 4.6 eV.", "Light of 589 nm lies above the direct gap, so the index there is the real part of a complex one, which we haven't tested and which can change fast with the wavelength. The mean index rises by 0.1673 from 656 to 486 nm, for an Abbe number of 8.7, which doesn't count, since the crystal absorbs at or near those wavelengths.", "Sunlight (AM1.5G) offers 33.9 mA/cm² above the band gap of 1.37 eV, of which a film 500 nm thick on a mirror, with no reflection at its front, absorbs 25.7 by direct transitions. With only the radiative loss of a perfect absorber with that gap, a film's efficiency would be 25.3%. That is as uncertain as the absorption near the edge.", "The shift exceeds the gap that it corrects, so the strength of the absorption near the edge is uncertain. Where that absorption is strong, the index is uncertain too, even at long wavelengths. In a magnet one shift for all transitions is crude, and those within an ion's own shell, which colour many such crystals, are missing. Its magnetic order, with its orbitals, has less symmetry than the given structure, and so adds to any difference between polarisations. Domains, or warmth, would average that part out. With uranium, spin–orbit coupling could lower the edge by anything from almost nothing to about 1.2 eV, and no value from this spectrum is corrected for that. If p, d or f levels of uranium and Ir form a band edge, spin–orbit coupling mixes them, which can brighten a weak or forbidden transition, though not one that parity forbids. r²SCAN misplaces the f levels of uranium, so the transitions from or to them are unreliable.", "The order of its spins splits polarisations that the given structure makes alike, so the spread of the onsets is unsure, and the birefringence may owe something to that order.", "HSE06 can hold up moments and open a false gap in a compound of a 4d or 5d metal that is really a metal, as many ruthenates and molybdates are.", "The remaining notes are on the crystal's structure and ground state.", "A distortion to a lower symmetry strains the crystal by up to 0.3% and shifts atoms by up to 0.07 Å, which is averaged out in the structure that is given.", "The ground state's band edges weren't searched for again with spin–orbit coupling, so its gap with that may be too wide.", "Without a U, the gap in r²SCAN of a compound with moments on an open d shell can be several times too narrow."]}, "run_times": {"this_property": ["HSE06 single point with band energies (36 atoms, 18 k-points, bands at 6 k-points, spin-polarised): 8.7 min on 32 vCPUs (AMD EPYC).", "r²SCAN single point with independent-particle optics, 2 runs (36 atoms, 75 k-points, spin-polarised): 2.2 min (1 k-point for the optics, 125 empty bands) and 2.0 h (209 empty bands, k·p interpolation between the k-points) on 16 vCPUs (Intel Xeon).", "Together these used 38 vCPU-hours."]}}